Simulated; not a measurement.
{"material": "amorphous SiO₂/largely crystalline HfO₂ with an oxide layer of 75% Lu and 25% P", "family": "dipole layers between amorphous silica and largely crystalline hafnia", "design": {"dopant": "Lu", "codopant": "P", "share": 25}, "added_cations_1e14_per_cm2": {"Lu": 5.44, "P": 1.81}, "method": "Learned potentials made this structure. NEP89 quenched the two films, and PET-MAD relaxed them, and then, with every mass set to 25 u, melted the middle of the stack at 5000 K, held it at 3200 K for 4.5 ps, cooled it to 1400 K in 9 ps and then to 100 K, and relaxed it. r²SCAN at 500 eV (PAW, Γ point, dipole correction) then relaxed it for up to 12 steps, towards 0.12 eV/Å. Atoms tagged 0 stayed where the potentials put them, and those tagged 2 moved as one body. The undoped stacks' and crystalline oxides' values were calculated beforehand in the DFT code, with the same PAW files. A threshold shift is the vacuum step of a blank, which is the same stack with a layer of HfO₂, less this stack's. In trials with P alone, no chain of bonds joined the silica to the hafnia in 3 of 16 cells. The shift of such a cell is that of two separate faces with the oxide between them, and not of a bonded gate stack.", "check_against_measurements": "This method missed its check: for six elements, differences between mean shifts were 0.32 V off, where 0.25 was allowed and predicting no change gives 0.44. That supports a large change's direction, and not its size. The other quantities are unchecked. No measured shift was compared for Lu. No measured shift was compared for P.", "limits": "There is no silicon channel, gate metal or fixed charge, and the layer was put at the interface by hand. The potentials have no explicit long-range electrostatics. PET-MAD's energies favour large dipoles more than r²SCAN's do, so it probably exaggerates differences between layers. The slab's free faces can set its gap. The melt's height is fixed by an assumed volume for each oxide, which the added thickness mostly repeats.", "note": "This is one small glass. Its step scatters from glass to glass by 0.6 to 1.2 V, depending on the layer, so only the mean of many is a prediction. A state's shares are as the DFT code divides it among the atoms, and another division would give other shares.", "zero_of_the_shifts": "The blank only adds HfO₂ to HfO₂, which should shift nothing, yet its vacuum step lies 0.26 ± 0.05 V from that of the stack with no layer, for an unknown cause. So the zero of these shifts is unsure by about that much, and those from the blank were mostly more negative than the measured ones.", "threshold_shift_of_all_cells_V": {"mean": -0.301, "standard_error": 0.088, "cells": 125, "mean_from_the_stack_with_no_layer": -0.046}, "r2SCAN": {"vacuum_step_hafnia_less_silica_eV": -0.94, "slab_gap_eV": 4.261, "highest_filled_state_shares": {"Si": 0.0, "O": 0.95, "Hf": 0.05, "Lu": 0.0, "P": 0.0}, "lowest_empty_state_shares": {"Si": 0.02, "O": 0.34, "Hf": 0.61, "Lu": 0.02, "P": 0.01}, "threshold_shift_V": -0.54, "largest_force_left_eV_per_angstrom": 0.104, "dopants": {"Lu": {"effective_coordination_number": 5.09, "oxygen_bond_angstrom": 2.194, "share_of_its_oxygens_on_Si": 0.43, "share_of_its_oxygens_on_Hf": 0.52}, "P": {"effective_coordination_number": 3.95, "oxygen_bond_angstrom": 1.541, "share_of_its_oxygens_on_Si": 0.0, "share_of_its_oxygens_on_Hf": 0.5}}, "Si_O_Si_bridges": 41, "oxygens_on_one_Si": 14, "O_O_bonds": 0}, "structure_from_the_learned_potentials": {"cell_angstrom": [10.5, 10.5, 29.0], "elements": "Si O Si O O O O O O Si O O Si O O O Si O O O Si O O O Si O O O O O Si O Si Si Si Si Si Si O O O O O Si Si O O O Si O O Si O Si Si O O Si O Si O O O O Si O O O O O Si O O Hf O O O O O O O O Hf Hf O Hf O O Hf O O O O O O O O O Hf Hf Hf Hf Hf Hf Hf O Hf O O O O O Hf Hf Hf Hf O O O Hf O O O Hf O O O Hf O O O O O Hf Hf O O O O Hf O Hf O O Lu O O Lu O O O Lu O P O O Lu O O O O Lu P O Lu O", "tags": "0010100110000100011111110000010100001110001101101101011001100100011011102112212211121121212121122212121112211112112122112222112222121221121212211111111111111111111111", "positions_angstrom": [[4.132, 8.754, 5.792], [2.688, 8.373, 5.09], [0.286, 9.309, 12.294], [7.721, 10.191, 6.153], [9.216, 9.52, 12.393], [3.812, 10.216, 6.4], [1.936, 1.716, 5.91], [5.17, 1.367, 9.591], [3.749, 8.694, 12.384], [5.612, 3.394, 6.504], [0.353, 2.418, 8.0], [10.269, 0.332, 6.506], [8.254, 7.881, 8.327], [9.291, 3.027, 10.142], [8.756, 3.938, 7.762], [3.432, 5.638, 8.21], [9.342, 2.672, 8.593], [2.926, 1.443, 10.933], [2.233, 5.964, 12.168], [3.563, 9.777, 9.786], [4.165, 8.675, 10.793], [5.876, 6.114, 11.117], [9.128, 3.029, 12.711], [1.279, 6.267, 9.671], [0.407, 1.832, 6.462], [3.043, 1.366, 8.179], [9.001, 9.326, 8.31], [4.945, 4.82, 6.08], [0.233, 7.231, 5.411], [3.359, 10.183, 15.268], [9.237, 6.753, 5.85], [3.521, 7.35, 10.059], [8.638, 3.799, 6.135], [2.546, 6.866, 8.835], [3.883, 5.871, 6.655], [1.753, 7.31, 5.937], [0.914, 6.264, 11.243], [5.426, 2.766, 12.589], [4.122, 3.713, 13.007], [9.83, 2.774, 5.634], [2.514, 5.866, 5.76], [5.71, 3.415, 8.108], [2.025, 1.438, 13.565], [1.711, 1.446, 11.968], [7.04, 8.724, 5.934], [5.985, 3.272, 11.109], [0.965, 2.839, 11.607], [8.46, 1.379, 8.115], [5.23, 2.996, 9.616], [9.853, 0.895, 15.1], [4.424, 7.41, 6.68], [8.075, 8.891, 13.349], [5.634, 8.903, 5.13], [6.772, 7.41, 11.019], [10.029, 3.542, 11.479], [9.16, 6.843, 7.473], [8.917, 5.226, 5.422], [3.63, 0.876, 9.61], [7.918, 7.409, 9.839], [3.354, 1.25, 6.611], [6.888, 8.104, 7.455], [0.568, 7.811, 11.687], [7.098, 3.296, 5.838], [4.581, 2.198, 6.099], [8.854, 0.055, 7.265], [1.036, 9.21, 13.74], [6.536, 3.185, 13.741], [1.863, 7.658, 7.557], [7.423, 7.678, 12.508], [5.781, 8.699, 10.724], [6.24, 2.9, 15.328], [8.114, 7.74, 5.187], [9.124, 1.542, 23.856], [8.876, 10.306, 19.626], [8.393, 5.055, 20.171], [6.315, 1.54, 23.906], [9.125, 5.044, 23.854], [4.811, 1.482, 18.984], [1.385, 3.291, 22.094], [3.881, 8.541, 23.857], [5.642, 4.419, 19.24], [0.735, 3.684, 14.608], [1.368, 0.045, 15.339], [10.42, 10.289, 23.483], [4.97, 9.362, 18.601], [4.179, 3.281, 19.79], [3.876, 1.547, 23.852], [2.946, 3.362, 18.172], [7.753, 1.542, 22.383], [6.075, 9.798, 16.106], [3.916, 6.79, 21.897], [10.305, 8.879, 19.468], [9.131, 8.543, 23.856], [2.516, 10.449, 18.253], [2.837, 6.794, 17.606], [3.872, 5.045, 23.858], [6.314, 5.04, 23.907], [3.91, 3.298, 21.897], [9.222, 2.759, 14.597], [5.17, 6.791, 23.483], [9.149, 6.946, 19.751], [2.504, 5.042, 22.381], [9.16, 3.119, 19.713], [6.973, 4.896, 17.922], [1.482, 8.458, 18.472], [6.636, 3.292, 22.093], [10.422, 6.791, 23.478], [3.849, 3.738, 9.881], [0.926, 9.157, 16.664], [7.958, 1.525, 20.273], [10.216, 1.221, 19.004], [9.162, 3.29, 21.899], [1.807, 5.076, 18.559], [8.04, 10.335, 15.734], [7.752, 5.042, 22.382], [3.815, 10.329, 19.86], [9.164, 10.29, 21.899], [1.066, 5.042, 23.904], [8.272, 3.451, 18.028], [1.556, 1.835, 18.455], [1.065, 1.54, 23.91], [6.322, 8.543, 23.908], [6.639, 10.29, 22.091], [5.165, 3.292, 23.481], [7.826, 8.53, 20.154], [3.55, 5.007, 15.976], [6.64, 6.793, 22.096], [5.172, 10.29, 23.481], [1.389, 10.292, 22.094], [3.915, 10.288, 21.9], [5.305, 6.592, 17.102], [9.165, 6.793, 21.896], [3.742, 7.385, 15.286], [2.508, 8.543, 22.383], [2.501, 1.542, 22.384], [2.595, 1.598, 20.267], [2.817, 4.897, 20.244], [1.391, 6.793, 22.089], [7.067, 10.111, 13.718], [10.416, 3.29, 23.483], [7.933, 6.702, 18.126], [7.757, 8.542, 22.384], [1.072, 8.54, 23.906], [2.593, 8.702, 20.176], [2.246, 7.439, 13.782], [7.552, 1.917, 15.61], [10.249, 5.166, 11.489], [4.084, 5.123, 11.329], [4.832, 2.132, 15.594], [8.628, 8.61, 14.858], [8.164, 9.935, 17.722], [2.926, 3.095, 14.867], [6.361, 4.233, 16.166], [0.236, 4.992, 15.361], [0.777, 4.922, 16.762], [0.676, 6.24, 14.634], [6.552, 8.368, 17.808], [0.864, 0.101, 11.542], [5.026, 1.235, 12.738], [9.214, 4.682, 15.352], [1.835, 1.749, 16.399], [4.46, 0.432, 16.986], [3.901, 6.411, 16.469], [0.521, 6.591, 18.999], [4.909, 10.012, 13.79], [0.54, 3.6, 19.168]]}, "structure_after_r2SCAN": {"cell_angstrom": [10.5, 10.5, 29.0], "elements": "Si O Si O O O O O O Si O O Si O O O Si O O O Si O O O Si O O O O O Si O Si Si Si Si Si Si O O O O O Si Si O O O Si O O Si O Si Si O O Si O Si O O O O Si O O O O O Si O O Hf O O O O O O O O Hf Hf O Hf O O Hf O O O O O O O O O Hf Hf Hf Hf Hf Hf Hf O Hf O O O O O Hf Hf Hf Hf O O O Hf O O O Hf O O O Hf O O O O O Hf Hf O O O O Hf O Hf O O Lu O O Lu O O O Lu O P O O Lu O O O O Lu P O Lu O", "tags": "0010100110000100011111110000010100001110001101101101011001100100011011102112212211121121212121122212121112211112112122112222112222121221121212211111111111111111111111", "positions_angstrom": [[4.132, 8.754, 5.792], [2.688, 8.373, 5.09], [0.338, 9.403, 12.114], [7.721, 10.191, 6.153], [9.256, 9.457, 12.148], [3.812, 10.216, 6.4], [1.936, 1.716, 5.91], [5.206, 1.336, 9.546], [3.809, 8.745, 12.286], [5.612, 3.394, 6.504], [0.353, 2.418, 8.0], [10.269, 0.332, 6.506], [8.254, 7.881, 8.327], [9.266, 3.07, 10.127], [8.756, 3.938, 7.762], [3.432, 5.638, 8.21], [9.342, 2.672, 8.593], [3.006, 1.422, 10.923], [2.245, 5.984, 12.15], [3.572, 9.767, 9.698], [4.206, 8.693, 10.705], [5.888, 6.125, 11.089], [9.234, 3.058, 12.67], [1.307, 6.213, 9.652], [0.407, 1.832, 6.462], [3.043, 1.366, 8.179], [9.001, 9.326, 8.31], [4.945, 4.82, 6.08], [0.233, 7.231, 5.411], [3.438, 10.378, 15.061], [9.237, 6.753, 5.85], [3.532, 7.354, 10.035], [8.638, 3.799, 6.135], [2.546, 6.866, 8.835], [3.883, 5.871, 6.655], [1.753, 7.31, 5.937], [0.939, 6.301, 11.22], [5.49, 2.813, 12.505], [4.168, 3.754, 12.882], [9.83, 2.774, 5.634], [2.514, 5.866, 5.76], [5.71, 3.415, 8.108], [1.974, 1.607, 13.435], [1.713, 1.557, 11.84], [7.04, 8.724, 5.934], [6.068, 3.255, 11.022], [1.031, 2.964, 11.399], [8.46, 1.379, 8.115], [5.26, 2.967, 9.596], [9.924, 1.072, 14.994], [4.424, 7.41, 6.68], [8.151, 8.96, 13.209], [5.634, 8.903, 5.13], [6.784, 7.42, 10.986], [10.062, 3.622, 11.411], [9.16, 6.843, 7.473], [8.917, 5.226, 5.422], [3.666, 0.868, 9.578], [7.953, 7.388, 9.836], [3.354, 1.25, 6.611], [6.888, 8.104, 7.455], [0.726, 7.904, 11.549], [7.098, 3.296, 5.838], [4.581, 2.198, 6.099], [8.854, 0.055, 7.265], [1.079, 9.373, 13.561], [6.593, 3.34, 13.608], [1.863, 7.658, 7.557], [7.369, 7.745, 12.487], [5.814, 8.7, 10.602], [6.308, 3.085, 15.196], [8.114, 7.74, 5.187], [9.277, 1.737, 23.595], [8.987, 10.498, 19.371], [8.503, 5.239, 19.882], [6.468, 1.735, 23.645], [9.278, 5.24, 23.592], [4.923, 1.676, 18.73], [1.538, 3.486, 21.833], [4.033, 8.736, 23.596], [5.805, 4.588, 19.0], [0.793, 3.921, 14.488], [1.449, 0.223, 15.14], [10.572, 10.484, 23.222], [5.121, 9.555, 18.384], [4.314, 3.479, 19.522], [4.028, 1.742, 23.591], [3.067, 3.567, 17.899], [7.905, 1.737, 22.122], [6.143, 9.932, 15.851], [4.069, 6.985, 21.636], [10.417, 9.073, 19.193], [9.284, 8.738, 23.595], [2.643, 10.627, 18.012], [2.966, 6.99, 17.357], [4.025, 5.24, 23.596], [6.467, 5.235, 23.646], [4.063, 3.493, 21.636], [9.29, 2.948, 14.557], [5.322, 6.986, 23.222], [9.291, 7.154, 19.498], [2.657, 5.238, 22.12], [9.302, 3.298, 19.456], [7.174, 5.087, 17.726], [1.607, 8.635, 18.241], [6.788, 3.487, 21.832], [10.575, 6.986, 23.217], [3.867, 3.688, 9.864], [1.059, 9.294, 16.437], [8.087, 1.722, 20.015], [10.331, 1.409, 18.747], [9.314, 3.485, 21.638], [1.931, 5.265, 18.329], [8.148, 10.503, 15.515], [7.905, 5.237, 22.121], [3.944, 10.514, 19.616], [9.317, 10.485, 21.638], [1.218, 5.237, 23.643], [8.469, 3.628, 17.74], [1.677, 2.023, 18.238], [1.218, 1.735, 23.649], [6.474, 8.738, 23.647], [6.791, 10.486, 21.83], [5.317, 3.487, 23.22], [7.959, 8.722, 19.914], [3.639, 5.236, 15.695], [6.793, 6.988, 21.835], [5.325, 10.485, 23.22], [1.541, 10.487, 21.833], [4.068, 10.483, 21.639], [5.424, 6.769, 16.863], [9.318, 6.988, 21.635], [3.898, 7.616, 15.055], [2.66, 8.738, 22.122], [2.654, 1.737, 22.122], [2.734, 1.794, 20.014], [2.967, 5.091, 19.991], [1.544, 6.988, 21.828], [7.221, 10.254, 13.519], [10.568, 3.485, 23.222], [8.102, 6.91, 17.866], [7.91, 8.737, 22.123], [1.225, 8.735, 23.645], [2.726, 8.897, 19.934], [2.311, 7.608, 13.625], [7.591, 2.064, 15.472], [10.23, 5.253, 11.475], [4.068, 5.165, 11.231], [4.89, 2.367, 15.498], [8.733, 8.739, 14.712], [8.241, 10.12, 17.492], [2.973, 3.276, 14.731], [6.497, 4.43, 15.996], [0.263, 5.246, 15.183], [0.806, 5.22, 16.584], [0.681, 6.483, 14.432], [6.665, 8.533, 17.557], [0.823, 0.246, 11.379], [5.112, 1.288, 12.722], [9.248, 4.932, 15.164], [1.896, 1.928, 16.2], [4.567, 0.602, 16.773], [4.027, 6.618, 16.224], [0.676, 6.783, 18.825], [5.056, 10.002, 13.706], [0.682, 3.782, 18.938]]}, "run_times": ["melt and quench of 2 cells with the learned potential PET-MAD, 64 runs (166 atoms): 4,031 to 7,036 s each on 4 vCPUs (AMD EPYC).", "r²SCAN relaxation, 126 runs (166 atoms): 109 to 1,159 s each on 16 vCPUs (AMD EPYC, Intel Xeon).", "HSE06 single point, 4 runs (166 atoms): 487 to 1,197 s each on 16 vCPUs (AMD EPYC, Intel Xeon)."]}